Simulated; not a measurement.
{"formula": "V5Si2P", "space_group": "I4/mcm", "property": "orbital make-up of the electronic states", "method": {"name": "r²SCAN, with Löwdin's projections of the states", "program": "our DFT code", "known_error": "In our tests on 61 crystals, our DFT code and VASP agreed within 0.05 eV on a centre and 1 point on a share nine times in ten, but another choice of orbitals often changes a share by 10 to 60% of itself, and typically moves a centre by 0.1 eV, or by 0.3 for an early metal's d and 0.7 for a metal's p."}, "notes": ["Our DFT code projects the states on free atoms' orbitals, made orthogonal by Löwdin's method, and our own script averages over energy, so counts and shares are approximate.", "A shell's centre is the mean energy of the middle 80% of its filled states, over all its element's atoms, and its marks are the means around their 10% and 90% points. Its count includes its share of the bonds, so a formally empty shell has one too.", "Energies are from the Fermi level, and states are counted down to −17 eV. A shell may have gaps between its marks, so its centre is a mean and needn't be a level. Weight in a distant band can pull a mark far out, and the centre too.", "Densities of states are of both spins, and are converged to about 5%, except beside narrow peaks and in dips. Those at the Fermi level are averaged over about 0.1 eV, so beside a steep edge they take in its tail.", "The rest of the states lies in shells that aren't named, such as most elements' outer s, or in no orbital, as between the atoms. Most metals' empty p shells aren't projected on, so their neighbours' counts and shares take in part of that weight."], "values": {"filled_shells": {"V 3d": {"electrons_per_atom": 4.1, "centre_eV": -2.29, "lower_mark_eV": -5.4, "upper_mark_eV": -0.6}, "Si 3p": {"electrons_per_atom": 3.0, "centre_eV": -4.4, "lower_mark_eV": -8.0, "upper_mark_eV": -2.3}, "P 3p": {"electrons_per_atom": 3.8, "centre_eV": -5.07, "lower_mark_eV": -6.5, "upper_mark_eV": -3.3}}, "states_at_the_fermi_level_per_eV_per_atom": 0.73, "mean_states_per_eV_per_atom_in_ranges_from_the_fermi_level": {"−1.5 to 0 eV": 0.53, "−0.3 to 0 eV": 0.55, "0 to 0.3 eV": 0.82, "0 to 1.5 eV": 1.2}, "shares_at_the_fermi_level_percent": {"V 3d": 91, "Si 3p": 3, "P 3p": 1, "the rest": 4}, "states_at_the_fermi_level_per_eV_per_atom_of_its_element": {"V 3d": 1.07, "Si 3p": 0.086, "P 3p": 0.078}}, "structure": {"cell": {"a": 6.105, "c": 10.947}, "sites": [["V", "4c", 0, 0, 0], ["V", "16l", 0.166, 0.666, 0.1529], ["Si", "8h", 0.3668, 0.8668, 0], ["P", "4a", 0, 0, 0.25]], "relaxed_in": "r²SCAN", "starting_structure": "a calculated one from the Alexandria database"}, "ground_state": {"method": "r²SCAN", "program": "our DFT code", "energy_above_hull_meV_per_atom": 62, "magnetic_order": "none"}, "notes_on_the_results": {"notes": ["Within 1.5 eV of the Fermi level the density of states, per eV and atom and averaged over about 0.1 eV, is highest (1.57) at +0.80 eV. Within 1.5 eV of the Fermi level it is lowest (0.29) at −0.60 eV."]}, "run_times": {"this_property": ["Our DFT code, r²SCAN single point with density of states (16 atoms, 7×7×7 k-mesh, 13×13×13 k-mesh for the density of states): 23 s on 16 vCPUs (AMD EPYC)."]}}